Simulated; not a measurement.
{"formula": "Ti2IrPd", "space_group": "Fm-3m", "property": "orbital make-up of the electronic states", "method": {"name": "r²SCAN, with Löwdin's projections of the states", "program": "our DFT code", "known_error": "In our tests on 61 crystals, our DFT code and VASP agreed within 0.05 eV on a centre and 1 point on a share nine times in ten, but another choice of orbitals often changes a share by 10 to 60% of itself, and typically moves a centre by 0.1 eV, or by 0.3 for an early metal's d and 0.7 for a metal's p."}, "notes": ["Our DFT code projects the states on free atoms' orbitals, made orthogonal by Löwdin's method, and our own script averages over energy, so counts and shares are approximate.", "A shell's centre is the mean energy of the middle 80% of its filled states, over all its element's atoms, and its marks are the means around their 10% and 90% points. Its count includes its share of the bonds, so a formally empty shell has one too.", "Energies are from the Fermi level, and states are counted down to −12 eV, or −17 for Ti 3d. A shell may have gaps between its marks, so its centre is a mean and needn't be a level. Weight in a distant band can pull a mark far out, and the centre too.", "Densities of states are of both spins, and are converged to about 5%, except beside narrow peaks and in dips. Those at the Fermi level are averaged over about 0.1 eV, so beside a steep edge they take in its tail.", "The rest of the states lies in shells that aren't named, such as most elements' outer s, or in no orbital, as between the atoms. Most metals' empty p shells aren't projected on, so their neighbours' counts and shares take in part of that weight.", "These states are calculated without spin–orbit coupling, which would split Ir 5d."], "values": {"filled_shells": {"Ti 3d": {"electrons_per_atom": 2.8, "centre_eV": -2.69, "lower_mark_eV": -5.2, "upper_mark_eV": -0.2}, "Ir 5d": {"electrons_per_atom": 8.0, "centre_eV": -3.8, "lower_mark_eV": -5.3, "upper_mark_eV": -2.3}, "Pd 4d": {"electrons_per_atom": 9.2, "centre_eV": -4.11, "lower_mark_eV": -5.4, "upper_mark_eV": -2.0}}, "states_at_the_fermi_level_per_eV_per_atom": 0.88, "mean_states_per_eV_per_atom_in_ranges_from_the_fermi_level": {"−1.5 to 0 eV": 0.57, "−0.3 to 0 eV": 0.86, "0 to 0.3 eV": 1.26, "0 to 1.5 eV": 1.65}, "shares_at_the_fermi_level_percent": {"Ti 3d": 71, "Pd 4d": 12, "Ir 5d": 8, "the rest": 10}, "states_at_the_fermi_level_per_eV_per_atom_of_its_element": {"Ti 3d": 1.24, "Ir 5d": 0.26, "Pd 4d": 0.41}}, "structure": {"cell": {"a": 6.248}, "sites": [["Ti", "8c", 0.25, 0.25, 0.25], ["Ir", "4a", 0, 0, 0], ["Pd", "4b", 0.5, 0.5, 0.5]], "relaxed_in": "r²SCAN", "starting_structure": "a calculated one from the Alexandria database"}, "ground_state": {"method": "r²SCAN", "program": "our DFT code", "energy_above_hull_meV_per_atom": 58, "magnetic_order": "none"}, "notes_on_the_results": {"notes": ["Within 1.5 eV of the Fermi level the density of states, per eV and atom and averaged over about 0.1 eV, is highest (2.57) at +1.05 eV. It stays above half of that from +0.18 to +1.33 eV. Within 1.5 eV of the Fermi level it is lowest (0.25) at −1.35 eV."]}, "run_times": {"this_property": ["Our DFT code, r²SCAN single point with density of states (4 atoms, 10×10×10 k-mesh, 18×18×18 k-mesh for the density of states): 16 s on 4 vCPUs (Intel Xeon)."]}}